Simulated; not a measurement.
{"formula": "Tl5LaSe4", "space_group": "C2/m", "property": "spin–orbit splittings at the band edges", "method": {"name": "r²SCAN with spin–orbit coupling", "program": "dft", "known_error": "In our tests on 11 semiconductors with no atom heavier than tellurium, r²SCAN's split-off energies were typically 5% under the measured ones (in Carrier and Wei, arXiv:cond-mat/0403409), while its gaps are usually too narrow, and its spin splittings have had only one test against measurement (Sakano et al., arXiv:1205.3005)."}, "notes": ["The bands, and so the gap, were made self-consistent with spin–orbit coupling, with no atom moved.", "The crystal has an inversion, which with time reversal keeps every level twofold, so no band's spins are split.", "Coordinates of k are in the reciprocal axes of the conventional cell.", "The remaining notes are on the crystal's structure and ground state.", "Without spin–orbit coupling, a narrow gap in r²SCAN+rVV10 of a compound of Sb, Te, Hg or Tl can be too wide as well as too narrow.", "With spin–orbit coupling a gap in r²SCAN+rVV10 is usually too narrow, so it needn't be nearer the real one than the gap without."], "values": {"r²SCAN_gap_without_the_coupling_eV": 0.7, "r²SCAN_gap_with_the_coupling_eV": 0.57, "valence_top_at": "zone-boundary point k = (1, 0, −0.5)", "conduction_bottom_at": "near k = (0.72, 0.41, −0.2)", "valence_spin_splitting_meV": 0, "valence_spin_splitting_coefficient_α_eV_Å": 0, "conduction_spin_splitting_meV": 0, "conduction_spin_splitting_coefficient_α_eV_Å": 0}, "structure": {"cell": {"a": 18.867, "b": 4.41, "c": 8.484, "beta": 116.79}, "sites": [["Tl", "2a", 0, 0, 0], ["Tl", "4i", 0.2898, 0, 0.1829], ["Tl", "4i", 0.3511, 0, 0.7172], ["La", "2c", 0, 0, 0.5], ["Se", "4i", 0.1654, 0, 0.5393], ["Se", "4i", 0.4536, 0, 0.2282]], "relaxed_in": "r²SCAN+rVV10", "starting_structure": "a calculated one from the Alexandria database"}, "ground_state": {"method": "r²SCAN+rVV10", "program": "dft", "energy_above_hull_meV_per_atom": 18, "magnetic_order": "none"}, "notes_on_the_results": {"notes": ["Without the coupling, neither edge is a threefold level that lies clear of the other bands, so no split-off energy is given."]}, "run_times": {"this_property": ["r²SCAN single point, 2 runs (10 atoms): 8 s (36 k-points) and 17 s (135 k-points) on 4 vCPUs (Intel Xeon).", "r²SCAN single point with band energies (10 atoms, 80 k-points, bands at 114 k-points): 15 s on 16 vCPUs (Intel Xeon).", "r²SCAN single point with band energies, 2 runs (10 atoms, 80 k-points): 20 s (bands at 30 k-points) and 21 s (bands at 40 k-points) on 4 vCPUs (Intel Xeon).", "r²SCAN+SOC single point with band energies (10 atoms, 48 k-points, with a search for the band edges over many further k-points): 25 s on 16 vCPUs (Intel Xeon).", "Together these used 15 vCPU-minutes."]}}